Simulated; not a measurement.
{"formula": "Sr3Zn2In9", "space_group": "Immm", "property": "Bader charges", "method": {"name": "r²SCAN, with Bader's analysis of the density", "program": "our DFT code", "known_error": "In our tests on over 100 crystals, our DFT code's and VASP's mean charges of an element differed by 0.01 e in the median, and by about 0.3 e at most, in perchlorates, where our DFT code's match a calculation with all the electrons."}, "notes": ["Sites are numbered by element in the order of the structure's list, and are given only where an element's atoms differ by 0.05 e or more.", "A Bader charge is not an oxidation state: in a salt it's usually smaller, and in an alloy it also counts how the atoms share the space.", "Our own script averages the atoms' charges, and gives any maximum of the density on a bond between two like atoms of a non-metal or metalloid to those atoms.", "Electrons between the atoms, as in an electride, count as an atom's unless the density has a maximum there."], "structure": {"cell": {"a": 4.876, "b": 10.948, "c": 13.921}, "sites": [["Sr", "2a", 0, 0, 0], ["Sr", "4i", 0, 0, 0.3089], ["Zn", "4h", 0, 0.1908, 0.5], ["In", "2d", 0.5, 0, 0.5], ["In", "8l", 0, 0.2824, 0.1426], ["In", "8l", 0, 0.3664, 0.3502]], "relaxed_in": "r²SCAN", "starting_structure": "a calculated one from the Alexandria database"}, "values": {"mean_charges_e": {"Sr": 1.34, "Zn": -0.25, "In": -0.39}, "charges_of_unlike_sites_e": {"In1": -0.26, "In2": -0.33, "In3": -0.49}, "mean_basin_volumes_Å3": {"Sr": 20.8, "Zn": 21.7, "In": 29.5}}, "ground_state": {"method": "r²SCAN", "program": "our DFT code", "energy_above_hull_meV_per_atom": 53, "magnetic_order": "none"}, "run_times": {"this_property": ["Our DFT code, r²SCAN single point with Bader charges (14 atoms, 288 k-points): 20 s on 16 vCPUs (AMD EPYC)."]}}